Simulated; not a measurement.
{"material": "amorphous Al₁O₀.₃₃N₀.₇₈ on InGaP₂", "family": "amorphous insulators on silicon, germanium and other cubic channels", "design": {"channel": "InGaP2", "host": "Al", "guest": "Al", "share": 0.2, "nitrogen": 0.7}, "what": "one periodic stack of amorphous Al₁O₀.₃₃N₀.₇₈ and InGaP₂(001), with two interfaces", "formula": "Al84Ga24In24N72O30P40", "method": "A stack is periodic, with two abrupt interfaces on InGaP₂(001), and has no native oxide, interlayer, hydrogen or fixed charge. Both of the channel's faces end in Ga and In. The insulator has just enough extra anions to take the electrons of the faces' cut bonds. The channel is an unstrained, ordered cell of eight atoms, and not a random alloy. The insulator was melted and quenched between the faces by the learned potential PET-MAD, with every mass set to 25 u, under restraints that keep the channel whole, its back bonds free of anions, the anions apart and the film unpolarised. Then r²SCAN relaxed it for up to about eight steps at one k-point, with the channel's inner planes held, and lined up the two sides by the potentials at their atoms. The insulator's edges are medians over 6 cells of the glass alone, which PET-MAD quenched and r²SCAN relaxed. They are from PBE0 with 1/ε∞ of exact exchange, in one snapshot of PET-MAD's zero-point and 300 K vibrations. The channel's edges are HSE06's at r²SCAN's lattice, with the valence edge raised as spin–orbit coupling raises r²SCAN's. The code is our DFT code, but for the channel's lattice and spin–orbit shift and the glass's ε∞, which are VASP's.", "check_against_measurements": {"summary": "This method failed its check, against internal photoemission from one group on 12 channels and photoemission from seven groups on silicon. Between channels, a change in the insulator's conduction edge over the channel's valence edge was 0.68 eV off (root mean square), where 0.5 was allowed and predicting no change gives 0.70. A change of insulator was 0.69 eV off for electrons, against 0.64, and 0.87 for holes, against 0.92. Without silica, both were about twice as far off as predicting no change. Against internal photoemission, the conduction edges of insulators other than silica lay 0.5 eV too low on silicon, on average, and 0.5 eV too high on germanium. Barriers for holes were 0.7 eV too high on average, and Al₂O₃'s and HfO₂'s on silicon 0.9 to 2.3 eV too high. Nine of the alloy channels weren't compared, SiGe among them. The channel's gap, which the barrier for electrons subtracts, is unchecked, as are the density, the permittivity and the bonds.", "properties": {}}, "caveats": ["The potential feels no long-range field, and it sets where the ions near the interface end up, and so the interface's dipole. Melting eight pairs again in r²SCAN moved their mean barriers by up to 0.7 eV, and the standard errors leave that out.", "A stack has a gap if r²SCAN gives it over 0.3 eV at its one k-point. The others are averaged in, and the mean is unsound if they are the majority.", "By our own rule, a cell is partly crystallised if its cations' strongest Bragg peak is over half a perfect crystal's. Glassy ones have 0.15 to 0.4 of it, and some lie between.", "The hybrid's gaps of these glasses can miss those of real films by about 2 eV either way. Silica's is 9.9 eV against a measured 8.9 (Afanas'ev and Stesmans, 2000)."], "this_stack": {"electron_barrier_ev": 1.728, "hole_barrier_ev": 0.892, "r2scan_gap_at_one_k_point_ev": 0.639}, "mean_of_all_stacks": {"electron_barrier_ev": 1.311, "hole_barrier_ev": 1.311, "percent_with_a_gap": 90.0}, "partly_crystallised": false, "strongest_bragg_peak_of_the_cations": 0.165, "mean_atom_of_the_channel_faces": {"bonds_to_insulator_anions": 1.625, "bonds_to_insulator_cations": 0.438, "bonds_along_the_face": 0.0, "share_with_under_four_bonds": 0.375}, "largest_force_left_ev_angstrom": 0.066, "quench_ps": 13.8, "structure_from_learned_potential": {"lattice_angstrom": [[11.355, 0.0, 0.0], [0.0, 11.355, 0.0], [0.0, 0.0, 33.786]], "sites_fractional": [["Ga", 0.9631, 0.9965, 0.4177], ["In", 0.2897, 0.2764, 0.4208], ["Ga", 0.0273, 0.5129, 0.4096], ["In", 0.2092, 0.7342, 0.4319], ["Ga", 0.4781, 0.9929, 0.4176], ["In", 0.7117, 0.2368, 0.4196], ["Ga", 0.5125, 0.5199, 0.4232], ["In", 0.7342, 0.7182, 0.4235], ["P", 0.1232, 0.363, 0.3777], ["P", 0.3829, 0.1255, 0.3757], ["P", 0.0995, 0.8759, 0.3826], ["P", 0.3805, 0.6491, 0.384], ["P", 0.6081, 0.3782, 0.3765], ["P", 0.8743, 0.1379, 0.3792], ["P", 0.6168, 0.8728, 0.3832], ["P", 0.8841, 0.6246, 0.3761], ["Ga", 0.0016, 0.2528, 0.3348], ["In", 0.2422, 0.9948, 0.3371], ["Ga", 0.9982, 0.7503, 0.3352], ["In", 0.2592, 0.5085, 0.3389], ["Ga", 0.5002, 0.2495, 0.3343], ["In", 0.7462, 0.9973, 0.3365], ["Ga", 0.4965, 0.7545, 0.3377], ["In", 0.75, 0.4962, 0.3353], ["P", 0.1144, 0.125, 0.2941], ["P", 0.3856, 0.375, 0.2941], ["P", 0.1144, 0.625, 0.2941], ["P", 0.3856, 0.875, 0.2941], ["P", 0.6144, 0.125, 0.2941], ["P", 0.8856, 0.375, 0.2941], ["P", 0.6144, 0.625, 0.2941], ["P", 0.8856, 0.875, 0.2941], ["Ga", 0.0, 0.0, 0.2521], ["In", 0.25, 0.25, 0.2521], ["Ga", 0.0, 0.5, 0.2521], ["In", 0.25, 0.75, 0.2521], ["Ga", 0.5, 0.0, 0.2521], ["In", 0.75, 0.25, 0.2521], ["Ga", 0.5, 0.5, 0.2521], ["In", 0.75, 0.75, 0.2521], ["P", 0.1144, 0.375, 0.21], ["P", 0.3856, 0.125, 0.21], ["P", 0.1144, 0.875, 0.21], ["P", 0.3856, 0.625, 0.21], ["P", 0.6144, 0.375, 0.21], ["P", 0.8856, 0.125, 0.21], ["P", 0.6144, 0.875, 0.21], ["P", 0.8856, 0.625, 0.21], ["Ga", 0.0, 0.25, 0.168], ["In", 0.25, 0.0, 0.168], ["Ga", 0.0, 0.75, 0.168], ["In", 0.25, 0.5, 0.168], ["Ga", 0.5, 0.25, 0.168], ["In", 0.75, 0.0, 0.168], ["Ga", 0.5, 0.75, 0.168], ["In", 0.75, 0.5, 0.168], ["P", 0.1144, 0.125, 0.126], ["P", 0.3856, 0.375, 0.126], ["P", 0.1144, 0.625, 0.126], ["P", 0.3856, 0.875, 0.126], ["P", 0.6144, 0.125, 0.126], ["P", 0.8856, 0.375, 0.126], ["P", 0.6144, 0.625, 0.126], ["P", 0.8856, 0.875, 0.126], ["Ga", 0.9999, 0.996, 0.0845], ["In", 0.2606, 0.2439, 0.0839], ["Ga", 0.0028, 0.5009, 0.084], ["In", 0.2549, 0.7453, 0.0808], ["Ga", 0.5012, 0.0026, 0.0819], ["In", 0.7483, 0.2494, 0.0794], ["Ga", 0.5081, 0.4952, 0.0817], ["In", 0.7572, 0.7468, 0.0811], ["P", 0.121, 0.3712, 0.0447], ["P", 0.4001, 0.1331, 0.0381], ["P", 0.1277, 0.8916, 0.0422], ["P", 0.3937, 0.6131, 0.0394], ["P", 0.6228, 0.3796, 0.033], ["P", 0.8829, 0.11, 0.041], ["P", 0.6213, 0.8828, 0.0402], ["P", 0.9089, 0.6313, 0.0406], ["Ga", 0.0378, 0.2107, 0.0081], ["In", 0.2223, 0.0586, 0.9996], ["Ga", 0.016, 0.7888, 0.995], ["In", 0.2673, 0.4636, 0.9982], ["Ga", 0.4976, 0.2607, 0.9858], ["In", 0.7636, 0.9837, 0.9899], ["Ga", 0.5268, 0.7383, 0.0013], ["In", 0.7733, 0.5156, 0.9943], ["N", 0.2355, 0.556, 0.9444], ["Al", 0.4114, 0.9201, 0.9216], ["Al", 0.0298, 0.1954, 0.7128], ["N", 0.2801, 0.0562, 0.6097], ["O", 0.1797, 0.8424, 0.6877], ["N", 0.8431, 0.5919, 0.8448], ["N", 0.3044, 0.6979, 0.7305], ["Al", 0.3408, 0.0888, 0.5022], ["N", 0.1962, 0.1212, 0.8276], ["Al", 0.8301, 0.8621, 0.503], ["Al", 0.1224, 0.5023, 0.4999], ["Al", 0.2625, 0.7657, 0.8429], ["N", 0.1116, 0.6078, 0.6704], ["N", 0.3074, 0.4231, 0.8665], ["N", 0.4787, 0.4992, 0.7451], ["Al", 0.9147, 0.9247, 0.9215], ["Al", 0.4412, 0.0604, 0.592], ["Al", 0.6711, 0.9039, 0.8869], ["Al", 0.0779, 0.6178, 0.9334], ["N", 0.2946, 0.819, 0.8931], ["Al", 0.3017, 0.1909, 0.9202], ["N", 0.3548, 0.5265, 0.6677], ["O", 0.5176, 0.3643, 0.5111], ["N", 0.577, 0.285, 0.7557], ["O", 0.9105, 0.8109, 0.8835], ["O", 0.3687, 0.6597, 0.8217], ["O", 0.0011, 0.3337, 0.6854], ["N", 0.0937, 0.5909, 0.4514], ["Al", 0.0705, 0.0951, 0.7921], ["N", 0.764, 0.5137, 0.6188], ["N", 0.4677, 0.8993, 0.5865], ["O", 0.1898, 0.3305, 0.6412], ["Al", 0.504, 0.5286, 0.6503], ["Al", 0.0791, 0.1274, 0.8679], ["O", 0.8731, 0.1841, 0.5337], ["Al", 0.3089, 0.2682, 0.8404], ["N", 0.5375, 0.9895, 0.8948], ["Al", 0.5178, 0.1066, 0.856], ["Al", 0.8691, 0.1266, 0.5854], ["N", 0.3916, 0.4225, 0.437], ["N", 0.6823, 0.1516, 0.8573], ["O", 0.5584, 0.475, 0.824], ["N", 0.5758, 0.0351, 0.7203], ["O", 0.6087, 0.1815, 0.957], ["Al", 0.6563, 0.1121, 0.9146], ["N", 0.2971, 0.2337, 0.483], ["N", 0.756, 0.8582, 0.7362], ["Al", 0.7409, 0.285, 0.7597], ["N", 0.5305, 0.1221, 0.6344], ["Al", 0.729, 0.5123, 0.8132], ["Al", 0.9834, 0.2995, 0.9202], ["N", 0.2863, 0.0271, 0.9397], ["Al", 0.5798, 0.625, 0.7403], ["Al", 0.6674, 0.6225, 0.5913], ["Al", 0.3812, 0.7547, 0.7763], ["Al", 0.1786, 0.9043, 0.9221], ["N", 0.7472, 0.1141, 0.7707], ["N", 0.0594, 0.241, 0.7634], ["Al", 0.9905, 0.0315, 0.6557], ["Al", 0.0132, 0.8959, 0.5889], ["Al", 0.5939, 0.8721, 0.7149], ["Al", 0.1863, 0.2997, 0.5155], ["N", 0.3635, 0.3225, 0.9551], ["N", 0.9199, 0.9949, 0.4714], ["N", 0.6526, 0.6526, 0.9739], ["O", 0.7509, 0.5988, 0.5453], ["Al", 0.8905, 0.5551, 0.571], ["N", 0.4734, 0.1219, 0.5404], ["Al", 0.5755, 0.1232, 0.7656], ["N", 0.2264, 0.5522, 0.5926], ["Al", 0.5118, 0.7745, 0.6205], ["Al", 0.7875, 0.7172, 0.9478], ["O", 0.8942, 0.3975, 0.5673], ["Al", 0.234, 0.1753, 0.6504], ["N", 0.2739, 0.4561, 0.5214], ["N", 0.3294, 0.3257, 0.7907], ["N", 0.7322, 0.881, 0.8309], ["N", 0.1992, 0.0137, 0.5241], ["Al", 0.7834, 0.8847, 0.6294], ["Al", 0.9658, 0.3172, 0.8027], ["N", 0.1011, 0.7397, 0.8308], ["Al", 0.0069, 0.6918, 0.4867], ["Al", 0.3546, 0.5838, 0.5592], ["N", 0.8437, 0.7178, 0.4783], ["Al", 0.8517, 0.2727, 0.6764], ["N", 0.4508, 0.784, 0.9525], ["N", 0.7993, 0.2288, 0.6256], ["N", 0.0527, 0.5378, 0.8865], ["O", 0.2014, 0.4438, 0.7274], ["N", 0.0252, 0.7543, 0.7465], ["Al", 0.2488, 0.3806, 0.5939], ["Al", 0.3802, 0.3833, 0.4879], ["Al", 0.5709, 0.055, 0.5001], ["Al", 0.4614, 0.0748, 0.6847], ["O", 0.5082, 0.8162, 0.6739], ["N", 0.9371, 0.1662, 0.8341], ["N", 0.4496, 0.5822, 0.9038], ["N", 0.7715, 0.0027, 0.922], ["N", 0.1239, 0.1004, 0.68], ["Al", 0.1271, 0.4329, 0.6797], ["Al", 0.2278, 0.8278, 0.5274], ["Al", 0.8777, 0.7539, 0.7285], ["O", 0.5498, 0.3758, 0.6618], ["N", 0.502, 0.6109, 0.5985], ["N", 0.0237, 0.5985, 0.5312], ["Al", 0.7897, 0.0569, 0.8209], ["N", 0.0161, 0.0616, 0.5978], ["O", 0.0071, 0.9496, 0.8106], ["N", 0.2853, 0.8712, 0.8], ["Al", 0.9798, 0.6966, 0.6522], ["Al", 0.2558, 0.6162, 0.6415], ["O", 0.8651, 0.6539, 0.6866], ["N", 0.892, 0.1155, 0.6952], ["Al", 0.4995, 0.2792, 0.557], ["N", 0.0787, 0.4345, 0.8142], ["Al", 0.1631, 0.0977, 0.5735], ["Al", 0.057, 0.9525, 0.5017], ["N", 0.6985, 0.9541, 0.5144], ["O", 0.723, 0.9751, 0.6675], ["Al", 0.3179, 0.0239, 0.8127], ["N", 0.7607, 0.3729, 0.7076], ["N", 0.8779, 0.8437, 0.9688], ["Al", 0.7639, 0.0276, 0.721], ["N", 0.4013, 0.3269, 0.5947], ["N", 0.7528, 0.0117, 0.5923], ["Al", 0.7477, 0.577, 0.4929], ["Al", 0.3491, 0.4546, 0.9191], ["Al", 0.1049, 0.8489, 0.7831], ["Al", 0.1101, 0.6532, 0.5743], ["N", 0.8907, 0.5884, 0.9432], ["N", 0.689, 0.7468, 0.901], ["Al", 0.0257, 0.8681, 0.855], ["Al", 0.6894, 0.0991, 0.6339], ["O", 0.4718, 0.0718, 0.8049], ["O", 0.7886, 0.4123, 0.4949], ["N", 0.1145, 0.7724, 0.949], ["Al", 0.1945, 0.9835, 0.7079], ["O", 0.9607, 0.2858, 0.969], ["Al", 0.1449, 0.4177, 0.8676], ["Al", 0.7644, 0.3635, 0.5976], ["N", 0.6394, 0.5835, 0.452], ["O", 0.3651, 0.2028, 0.6779], ["Al", 0.4278, 0.5366, 0.8508], ["Al", 0.64, 0.9116, 0.5691], ["N", 0.8023, 0.3633, 0.8035], ["Al", 0.9188, 0.3377, 0.52], ["Al", 0.3272, 0.6925, 0.9297], ["Al", 0.8036, 0.0867, 0.4992], ["N", 0.86, 0.3544, 0.8923], ["N", 0.1574, 0.8181, 0.5785], ["N", 0.1285, 0.2619, 0.8967], ["Al", 0.8005, 0.2674, 0.8526], ["N", 0.4465, 0.0049, 0.4694], ["N", 0.0526, 0.3559, 0.4943], ["Al", 0.1446, 0.7084, 0.7144], ["N", 0.682, 0.18, 0.4784], ["N", 0.3928, 0.1832, 0.8753], ["O", 0.9487, 0.8881, 0.5387], ["Al", 0.7932, 0.7396, 0.8593], ["N", 0.6795, 0.7831, 0.6036], ["N", 0.1234, 0.8125, 0.484], ["Al", 0.6821, 0.8034, 0.7839], ["O", 0.6598, 0.3078, 0.5614], ["O", 0.1318, 0.9942, 0.7545], ["O", 0.3275, 0.7652, 0.6368], ["N", 0.0545, 0.982, 0.8953], ["Al", 0.4762, 0.3852, 0.7829], ["N", 0.6186, 0.5791, 0.6893], ["O", 0.1756, 0.2539, 0.5651], ["Al", 0.0234, 0.5907, 0.8346], ["Al", 0.5631, 0.6761, 0.927], ["Al", 0.459, 0.2715, 0.6412], ["Al", 0.5907, 0.4015, 0.7125], ["Al", 0.6672, 0.3216, 0.5082], ["Al", 0.1813, 0.3632, 0.7735], ["Al", 0.7637, 0.5308, 0.675], ["Al", 0.3488, 0.8105, 0.6893], ["O", 0.9737, 0.6483, 0.6027], ["Al", 0.8889, 0.512, 0.8941], ["O", 0.3259, 0.7114, 0.5312], ["N", 0.9459, 0.8635, 0.6396], ["O", 0.7058, 0.6323, 0.7768], ["N", 0.535, 0.7792, 0.758], ["Al", 0.2942, 0.8857, 0.6038], ["O", 0.3497, 0.9707, 0.6991], ["Al", 0.3388, 0.5351, 0.7204]]}, "structure_after_r2scan": {"lattice_angstrom": [[11.355, 0.0, 0.0], [0.0, 11.355, 0.0], [0.0, 0.0, 33.786]], "sites_fractional": [["Ga", 0.9579, 0.991, 0.4184], ["In", 0.2852, 0.271, 0.4211], ["Ga", 0.0216, 0.5082, 0.4099], ["In", 0.2023, 0.7278, 0.4329], ["Ga", 0.474, 0.9884, 0.4179], ["In", 0.7109, 0.2352, 0.4212], ["Ga", 0.5059, 0.5146, 0.4245], ["In", 0.7276, 0.7122, 0.4246], ["P", 0.1203, 0.3607, 0.3778], ["P", 0.3828, 0.1239, 0.3757], ["P", 0.0979, 0.8718, 0.3831], ["P", 0.3777, 0.6478, 0.3851], ["P", 0.6064, 0.3764, 0.3774], ["P", 0.8738, 0.1373, 0.3801], ["P", 0.6151, 0.8697, 0.3838], ["P", 0.8808, 0.624, 0.3764], ["Ga", 0.0001, 0.2512, 0.3347], ["In", 0.2408, 0.9928, 0.3374], ["Ga", 0.9965, 0.7489, 0.3353], ["In", 0.2575, 0.5072, 0.3396], ["Ga", 0.5005, 0.2489, 0.3346], ["In", 0.7451, 0.9964, 0.3373], ["Ga", 0.4941, 0.7524, 0.338], ["In", 0.7479, 0.494, 0.3356], ["P", 0.1144, 0.125, 0.2941], ["P", 0.3856, 0.375, 0.2941], ["P", 0.1144, 0.625, 0.2941], ["P", 0.3856, 0.875, 0.2941], ["P", 0.6144, 0.125, 0.2941], ["P", 0.8856, 0.375, 0.2941], ["P", 0.6144, 0.625, 0.2941], ["P", 0.8856, 0.875, 0.2941], ["Ga", 0.0, 0.0, 0.2521], ["In", 0.25, 0.25, 0.2521], ["Ga", 0.0, 0.5, 0.2521], ["In", 0.25, 0.75, 0.2521], ["Ga", 0.5, 0.0, 0.2521], ["In", 0.75, 0.25, 0.2521], ["Ga", 0.5, 0.5, 0.2521], ["In", 0.75, 0.75, 0.2521], ["P", 0.1144, 0.375, 0.21], ["P", 0.3856, 0.125, 0.21], ["P", 0.1144, 0.875, 0.21], ["P", 0.3856, 0.625, 0.21], ["P", 0.6144, 0.375, 0.21], ["P", 0.8856, 0.125, 0.21], ["P", 0.6144, 0.875, 0.21], ["P", 0.8856, 0.625, 0.21], ["Ga", 0.0, 0.25, 0.168], ["In", 0.25, 0.0, 0.168], ["Ga", 0.0, 0.75, 0.168], ["In", 0.25, 0.5, 0.168], ["Ga", 0.5, 0.25, 0.168], ["In", 0.75, 0.0, 0.168], ["Ga", 0.5, 0.75, 0.168], ["In", 0.75, 0.5, 0.168], ["P", 0.1144, 0.125, 0.126], ["P", 0.3856, 0.375, 0.126], ["P", 0.1144, 0.625, 0.126], ["P", 0.3856, 0.875, 0.126], ["P", 0.6144, 0.125, 0.126], ["P", 0.8856, 0.375, 0.126], ["P", 0.6144, 0.625, 0.126], ["P", 0.8856, 0.875, 0.126], ["Ga", 0.0007, 0.998, 0.0854], ["In", 0.2585, 0.2423, 0.0844], ["Ga", 0.9982, 0.5049, 0.0855], ["In", 0.2547, 0.7435, 0.0816], ["Ga", 0.503, 0.0006, 0.0831], ["In", 0.7427, 0.252, 0.081], ["Ga", 0.5072, 0.4947, 0.0815], ["In", 0.7544, 0.7484, 0.0811], ["P", 0.1188, 0.3762, 0.0461], ["P", 0.4028, 0.1336, 0.0393], ["P", 0.1203, 0.8854, 0.0419], ["P", 0.3877, 0.6087, 0.0397], ["P", 0.6192, 0.3758, 0.0326], ["P", 0.869, 0.1017, 0.0428], ["P", 0.6154, 0.8801, 0.0399], ["P", 0.9037, 0.6298, 0.041], ["Ga", 0.9906, 0.2435, 0.0189], ["In", 0.2677, 0.0028, 0.0019], ["Ga", 0.0054, 0.7785, 0.9945], ["In", 0.2676, 0.456, 0.997], ["Ga", 0.4939, 0.2553, 0.9843], ["In", 0.751, 0.977, 0.9873], ["Ga", 0.521, 0.7321, 0.0013], ["In", 0.7667, 0.514, 0.9945], ["N", 0.2315, 0.5485, 0.9443], ["Al", 0.4041, 0.9084, 0.9192], ["Al", 0.0221, 0.1861, 0.7131], ["N", 0.2717, 0.0455, 0.6103], ["O", 0.1713, 0.8319, 0.6878], ["N", 0.836, 0.5799, 0.8458], ["N", 0.2962, 0.6869, 0.7304], ["Al", 0.3327, 0.0804, 0.5025], ["N", 0.1916, 0.1102, 0.828], ["Al", 0.8224, 0.8535, 0.5036], ["Al", 0.1141, 0.4926, 0.5], ["Al", 0.2546, 0.7539, 0.8427], ["N", 0.1033, 0.5971, 0.6708], ["N", 0.3011, 0.4146, 0.8665], ["N", 0.4706, 0.4904, 0.7455], ["Al", 0.907, 0.9167, 0.9209], ["Al", 0.4323, 0.0502, 0.5922], ["Al", 0.6635, 0.8945, 0.8854], ["Al", 0.0738, 0.6082, 0.9334], ["N", 0.2869, 0.8081, 0.8931], ["Al", 0.2899, 0.1843, 0.9201], ["N", 0.3461, 0.5132, 0.6677], ["O", 0.5092, 0.3546, 0.5116], ["N", 0.5697, 0.276, 0.7558], ["O", 0.9025, 0.8012, 0.8837], ["O", 0.362, 0.6491, 0.8222], ["O", 0.993, 0.3239, 0.6861], ["N", 0.0873, 0.5836, 0.4523], ["Al", 0.0657, 0.0851, 0.7921], ["N", 0.7577, 0.5036, 0.619], ["N", 0.4582, 0.8893, 0.5871], ["O", 0.1814, 0.3194, 0.6419], ["Al", 0.4956, 0.5173, 0.6505], ["Al", 0.073, 0.1156, 0.8674], ["O", 0.8658, 0.1738, 0.534], ["Al", 0.303, 0.2561, 0.8404], ["N", 0.5298, 0.9797, 0.8939], ["Al", 0.5071, 0.0982, 0.8555], ["Al", 0.8615, 0.1162, 0.5857], ["N", 0.3841, 0.4181, 0.4378], ["N", 0.6729, 0.1435, 0.8577], ["O", 0.5519, 0.464, 0.8246], ["N", 0.5674, 0.0251, 0.7205], ["O", 0.6028, 0.1685, 0.9575], ["Al", 0.6471, 0.1026, 0.9134], ["N", 0.2898, 0.2258, 0.4831], ["N", 0.7481, 0.8484, 0.7364], ["Al", 0.7332, 0.2754, 0.76], ["N", 0.5224, 0.1119, 0.6345], ["Al", 0.7208, 0.5013, 0.8136], ["Al", 0.9807, 0.2871, 0.9195], ["N", 0.2792, 0.0154, 0.9402], ["Al", 0.5726, 0.6153, 0.7404], ["Al", 0.6592, 0.6122, 0.5918], ["Al", 0.3739, 0.7415, 0.7761], ["Al", 0.1693, 0.8912, 0.922], ["N", 0.7382, 0.1044, 0.7707], ["N", 0.0519, 0.2298, 0.7641], ["Al", 0.9814, 0.0213, 0.6561], ["Al", 0.0048, 0.8853, 0.5892], ["Al", 0.5858, 0.862, 0.7148], ["Al", 0.1787, 0.291, 0.5157], ["N", 0.3562, 0.3164, 0.9563], ["N", 0.9117, 0.9853, 0.472], ["N", 0.6463, 0.6483, 0.9745], ["O", 0.743, 0.5884, 0.546], ["Al", 0.8814, 0.5445, 0.5718], ["N", 0.4649, 0.1121, 0.5407], ["Al", 0.567, 0.1144, 0.7652], ["N", 0.2171, 0.5407, 0.5927], ["Al", 0.5025, 0.7631, 0.6207], ["Al", 0.7806, 0.7109, 0.9471], ["O", 0.8862, 0.3874, 0.5673], ["Al", 0.2259, 0.1645, 0.6508], ["N", 0.265, 0.4466, 0.5216], ["N", 0.3216, 0.314, 0.791], ["N", 0.7256, 0.8712, 0.8309], ["N", 0.1916, 0.0042, 0.5247], ["Al", 0.7746, 0.8745, 0.6296], ["Al", 0.9581, 0.3057, 0.803], ["N", 0.0932, 0.7276, 0.8315], ["Al", 0.9996, 0.6833, 0.4875], ["Al", 0.3434, 0.5724, 0.5584], ["N", 0.8364, 0.7092, 0.4793], ["Al", 0.8433, 0.2633, 0.6768], ["N", 0.4431, 0.7766, 0.9526], ["N", 0.7921, 0.2184, 0.6259], ["N", 0.0458, 0.5247, 0.8876], ["O", 0.1937, 0.4332, 0.7278], ["N", 0.0177, 0.746, 0.7467], ["Al", 0.2411, 0.3698, 0.5949], ["Al", 0.3723, 0.3758, 0.4883], ["Al", 0.5626, 0.0451, 0.5003], ["Al", 0.4539, 0.0636, 0.6845], ["O", 0.5, 0.8054, 0.6742], ["N", 0.9299, 0.1565, 0.8352], ["N", 0.4447, 0.5731, 0.9041], ["N", 0.7628, 0.9938, 0.9214], ["N", 0.1151, 0.0901, 0.6805], ["Al", 0.119, 0.4231, 0.6801], ["Al", 0.2203, 0.8183, 0.5278], ["Al", 0.8706, 0.746, 0.7281], ["O", 0.5417, 0.3647, 0.6624], ["N", 0.4943, 0.5998, 0.5991], ["N", 0.015, 0.5878, 0.5315], ["Al", 0.7787, 0.0481, 0.8207], ["N", 0.0084, 0.0509, 0.5985], ["O", 0.0052, 0.94, 0.8108], ["N", 0.277, 0.8569, 0.7998], ["Al", 0.9716, 0.6863, 0.6523], ["Al", 0.248, 0.6046, 0.6415], ["O", 0.8575, 0.644, 0.687], ["N", 0.8838, 0.1065, 0.6959], ["Al", 0.491, 0.2695, 0.5574], ["N", 0.0711, 0.4234, 0.8148], ["Al", 0.1552, 0.0878, 0.5739], ["Al", 0.0491, 0.9438, 0.5022], ["N", 0.6904, 0.9452, 0.5149], ["O", 0.7157, 0.9654, 0.6678], ["Al", 0.3059, 0.0122, 0.8081], ["N", 0.7532, 0.3637, 0.7082], ["N", 0.869, 0.8381, 0.9691], ["Al", 0.7545, 0.0184, 0.7209], ["N", 0.3931, 0.3162, 0.5953], ["N", 0.7452, 0.0015, 0.5926], ["Al", 0.7408, 0.5691, 0.4936], ["Al", 0.3436, 0.4458, 0.9183], ["Al", 0.1011, 0.8373, 0.7833], ["Al", 0.1013, 0.6424, 0.5745], ["N", 0.8827, 0.5797, 0.9443], ["N", 0.682, 0.7387, 0.9011], ["Al", 0.018, 0.8568, 0.8548], ["Al", 0.6815, 0.089, 0.6341], ["O", 0.4602, 0.0631, 0.8046], ["O", 0.78, 0.4028, 0.4949], ["N", 0.107, 0.7625, 0.9502], ["Al", 0.1874, 0.973, 0.7076], ["O", 0.973, 0.2554, 0.968], ["Al", 0.1394, 0.4068, 0.8671], ["Al", 0.7567, 0.3529, 0.5978], ["N", 0.6306, 0.5799, 0.4538], ["O", 0.3571, 0.1915, 0.6782], ["Al", 0.4222, 0.5262, 0.8505], ["Al", 0.6318, 0.9013, 0.5694], ["N", 0.7954, 0.3525, 0.8044], ["Al", 0.9107, 0.328, 0.52], ["Al", 0.3241, 0.6814, 0.9286], ["Al", 0.7953, 0.0773, 0.4995], ["N", 0.8521, 0.3425, 0.8948], ["N", 0.1494, 0.807, 0.5789], ["N", 0.1258, 0.2494, 0.8971], ["Al", 0.7942, 0.2577, 0.8537], ["N", 0.4382, 0.9963, 0.4696], ["N", 0.0448, 0.3461, 0.4942], ["Al", 0.1365, 0.698, 0.7143], ["N", 0.6739, 0.1706, 0.479], ["N", 0.3876, 0.1781, 0.8774], ["O", 0.9412, 0.8786, 0.5391], ["Al", 0.7862, 0.7288, 0.8592], ["N", 0.6708, 0.773, 0.6039], ["N", 0.1156, 0.8042, 0.4848], ["Al", 0.675, 0.7928, 0.7837], ["O", 0.6515, 0.2976, 0.5618], ["O", 0.1346, 0.9862, 0.7556], ["O", 0.32, 0.7537, 0.6369], ["N", 0.0478, 0.9712, 0.8955], ["Al", 0.4676, 0.375, 0.7826], ["N", 0.6106, 0.5677, 0.6897], ["O", 0.168, 0.2441, 0.5653], ["Al", 0.0151, 0.5785, 0.8354], ["Al", 0.5572, 0.6685, 0.9271], ["Al", 0.4507, 0.2614, 0.6416], ["Al", 0.584, 0.3933, 0.7128], ["Al", 0.6586, 0.3121, 0.5086], ["Al", 0.1739, 0.3524, 0.7737], ["Al", 0.7561, 0.5203, 0.6753], ["Al", 0.3405, 0.7997, 0.6892], ["O", 0.9657, 0.638, 0.603], ["Al", 0.8812, 0.5008, 0.8952], ["O", 0.3185, 0.7015, 0.5306], ["N", 0.9375, 0.8532, 0.6401], ["O", 0.6973, 0.6224, 0.7778], ["N", 0.5274, 0.7694, 0.7584], ["Al", 0.2864, 0.875, 0.6041], ["O", 0.342, 0.9599, 0.6989], ["Al", 0.3312, 0.5241, 0.7203]]}, "definitions": "The barrier for holes is the channel's valence edge less the insulator's, and that for electrons is the insulator's conduction edge less the channel's. By our own rule, the glass's valence edge passes over one filled level for every 20 anions, which in oxides usually puts it 0.2 to 0.7 eV under the highest, and with nitrogen can put it further. Its conduction edge passes over up to as many empty levels that are spread over fewer than ten atoms.", "run_times": ["r²SCAN and HSE06 on the channel's crystal in our DFT code (8 atoms): 85 s on 16 vCPUs (Intel Xeon).", "melt, quench and vibrations of the glass with PET-MAD, 6 runs (135 atoms): 2,981 to 3,969 s each on 4 vCPUs (AMD EPYC).", "r²SCAN relaxation of the glass in our DFT code, 6 runs (135 atoms): 101 to 313 s each on 16 vCPUs (AMD EPYC, Intel Xeon).", "levels of the glass in our DFT code, once with HSE06 and twice with dielectric-dependent PBE0, 6 runs (135 atoms): 125 to 267 s each on 16 vCPUs (AMD EPYC).", "melt and quench of the insulator on the channel with PET-MAD, 10 runs (274 atoms): 1,048 to 1,700 s each on 16 vCPUs (AMD EPYC, Intel Xeon).", "r²SCAN relaxation of the stack in our DFT code, 10 runs (274 atoms): 141 to 676 s each on 16 vCPUs (AMD EPYC, Intel Xeon)."]}